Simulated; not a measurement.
{"material": "amorphous SiO₂/largely crystalline HfO₂ with an oxide layer of 50% Ga and 50% Yb", "family": "dipole layers between amorphous silica and largely crystalline hafnia", "design": {"dopant": "Ga", "codopant": "Yb", "share": 50}, "added_cations_1e14_per_cm2": {"Ga": 3.63, "Yb": 3.63}, "method": "Learned potentials made this structure. NEP89 quenched the two films, and PET-MAD relaxed them, and then, with every mass set to 25 u, melted the middle of the stack at 5000 K, held it at 3200 K for 4.5 ps, cooled it to 1400 K in 9 ps and then to 100 K, and relaxed it. r²SCAN in VASP at 420 eV (PAW, Γ point, dipole correction) then relaxed it for up to 12 steps, towards 0.12 eV/Å. Atoms tagged 0 stayed where the potentials put them, and those tagged 2 moved as one body. A threshold shift is the vacuum step of a blank, which is the same stack with a layer of HfO₂, less this stack's. The learned potential is poor for open 4f shells, so it melted Lu in place of Yb, and only the DFT relaxation tells the two apart. There Yb is trivalent, with its 4f electrons held in the core, so their levels are left out of the gap. Our DFT code has no PAW file of Eu, Gd or Yb with 4f in the core, so VASP calculated these cells. The undoped ones are our DFT code's.", "check_against_measurements": "This method missed its check: for six elements, differences between mean shifts were 0.32 V off, where 0.25 was allowed and predicting no change gives 0.44. That supports a large change's direction, and not its size. The other quantities are unchecked. No measured shift was compared for Ga. No measured shift was compared for Yb.", "limits": "There is no silicon channel, gate metal or fixed charge, and the layer was put at the interface by hand. The potentials have no explicit long-range electrostatics. PET-MAD's energies favour large dipoles more than r²SCAN's do, so it probably exaggerates differences between layers. The slab's free faces can set its gap. The melt's height is fixed by an assumed volume for each oxide, which the added thickness mostly repeats.", "note": "This is one small glass. Its step scatters from glass to glass by 0.6 to 1.2 V, depending on the layer, so only the mean of many is a prediction. A state's shares are of its weight inside VASP's PAW spheres, and another division would give other shares.", "zero_of_the_shifts": "The blank only adds HfO₂ to HfO₂, which should shift nothing, yet its vacuum step lies 0.26 ± 0.05 V from that of the stack with no layer, for an unknown cause. So the zero of these shifts is unsure by about that much, and those from the blank were mostly more negative than the measured ones.", "threshold_shift_of_all_cells_V": {"mean": 0.029, "standard_error": 0.077, "cells": 128, "mean_from_the_stack_with_no_layer": 0.294}, "r2SCAN": {"vacuum_step_hafnia_less_silica_eV": -1.617, "slab_gap_eV": 4.169, "highest_filled_state_shares": {"O": 0.99, "Si": 0.0, "Hf": 0.0, "Ga": 0.01, "Yb": 0.0}, "lowest_empty_state_shares": {"O": 0.21, "Si": 0.0, "Hf": 0.6, "Ga": 0.16, "Yb": 0.02}, "threshold_shift_V": -0.001, "largest_force_left_eV_per_angstrom": 0.105, "dopants": {"Ga": {"effective_coordination_number": 4.14, "oxygen_bond_angstrom": 1.884, "share_of_its_oxygens_on_Si": 0.53, "share_of_its_oxygens_on_Hf": 0.53}, "Yb": {"effective_coordination_number": 5.45, "oxygen_bond_angstrom": 2.234, "share_of_its_oxygens_on_Si": 0.57, "share_of_its_oxygens_on_Hf": 0.7}}, "Si_O_Si_bridges": 38, "oxygens_on_one_Si": 21, "O_O_bonds": 0}, "structure_from_the_learned_potentials": {"cell_angstrom": [10.5, 10.5, 29.0], "elements": "O O O O O O Si Si O Si Si O Si Si O O O Si O O O O O Si O Si O O O O O O Si O O Si Si Si O Si O O O O Si O O O Si O O Si Si Si O Si O O O Si O Si O O O Si O O O Si O O O Hf O Hf O O Hf O O O O O Hf Hf O O O O O O Hf O Hf O O O O Hf O O O O O O Hf Hf Hf Hf O O Hf O O O Hf Hf O O O Hf O O O Hf Hf Hf O Hf O O O Hf Hf O O Hf O O O O O Hf O Ga Yb O O O Yb O O O O Ga Yb O O Ga Yb Ga O O", "tags": "01001011010111000000111110000110010111011001010100001110001000111111111121122112221212221211211211112221111212112222212221212222212112111211211111111111111111111111", "positions_angstrom": [[6.141, 8.973, 7.45], [1.296, 7.943, 17.967], [9.391, 1.949, 9.209], [10.166, 5.298, 6.403], [4.138, 9.683, 11.647], [6.963, 2.756, 8.562], [8.319, 3.229, 9.365], [8.432, 0.229, 12.795], [1.742, 6.793, 5.631], [4.755, 8.754, 10.52], [8.683, 5.002, 7.01], [8.732, 0.362, 11.243], [10.248, 7.34, 11.243], [2.783, 9.264, 15.392], [5.403, 3.307, 6.604], [3.148, 7.397, 7.808], [1.824, 9.548, 8.132], [3.17, 6.574, 6.404], [3.683, 3.306, 8.582], [4.172, 9.455, 9.199], [6.354, 8.752, 10.803], [7.425, 4.254, 13.38], [8.842, 8.001, 10.671], [3.945, 3.168, 10.223], [4.398, 7.146, 10.428], [0.199, 6.823, 6.154], [8.494, 9.266, 6.726], [4.538, 7.1, 5.675], [6.724, 8.22, 5.154], [4.905, 2.033, 10.81], [0.817, 7.711, 10.045], [7.877, 6.436, 6.788], [0.592, 8.653, 8.72], [2.507, 3.126, 11.003], [10.077, 9.801, 9.203], [9.031, 0.405, 9.652], [3.825, 0.066, 12.933], [7.314, 8.911, 14.746], [7.638, 0.006, 8.964], [7.375, 7.555, 11.157], [3.353, 9.359, 13.911], [3.407, 5.007, 6.655], [8.854, 4.558, 8.583], [3.906, 5.346, 15.289], [5.357, 8.448, 6.092], [8.852, 3.747, 15.279], [4.016, 9.436, 6.435], [3.013, 3.45, 13.616], [8.147, 7.855, 5.944], [7.968, 3.675, 6.324], [6.979, 1.038, 6.616], [7.304, 10.127, 7.437], [2.138, 2.622, 12.5], [5.292, 5.848, 10.019], [5.054, 0.908, 13.607], [4.506, 4.257, 7.571], [0.11, 7.644, 7.556], [5.345, 5.358, 8.484], [7.537, 6.823, 12.581], [3.329, 9.028, 7.883], [9.567, 7.525, 5.176], [6.842, 2.643, 6.952], [7.899, 3.577, 10.915], [7.407, 9.58, 13.251], [3.318, 7.832, 16.02], [7.16, 3.97, 15.052], [4.748, 4.541, 10.833], [2.362, 5.703, 17.91], [6.85, 6.225, 10.295], [3.973, 3.824, 14.848], [0.244, 8.074, 12.592], [9.8, 0.144, 13.689], [10.404, 3.491, 23.844], [2.023, 1.612, 16.775], [0.017, 10.256, 20.243], [10.402, 10.181, 22.319], [5.153, 9.063, 22.031], [10.456, 2.25, 19.957], [3.461, 4.068, 18.387], [5.152, 6.341, 21.832], [5.153, 3.812, 22.022], [6.901, 3.492, 23.841], [3.119, 2.011, 18.737], [8.652, 9.066, 22.026], [5.001, 1.128, 19.66], [6.902, 4.93, 22.312], [10.405, 6.297, 23.784], [10.4, 1.048, 23.796], [10.345, 7.682, 19.974], [1.652, 9.062, 22.027], [10.433, 5.12, 20.089], [3.265, 4.943, 20.141], [1.652, 7.589, 23.416], [0.588, 1.754, 15.52], [5.175, 6.711, 16.136], [8.653, 3.816, 22.03], [3.369, 7.719, 19.92], [1.296, 3.334, 17.746], [8.747, 0.004, 18.339], [7.015, 9.398, 18.248], [5.16, 1.09, 21.835], [8.652, 6.344, 21.829], [3.4, 8.737, 23.846], [6.865, 0.199, 20.102], [6.976, 5.256, 20.012], [0.402, 6.219, 15.658], [6.839, 4.065, 18.188], [1.652, 2.342, 23.42], [10.106, 3.754, 18.72], [5.152, 7.59, 23.418], [7.011, 10.016, 15.918], [1.14, 0.268, 17.992], [10.405, 4.928, 22.312], [3.403, 6.295, 23.788], [1.657, 6.339, 21.83], [10.401, 8.739, 23.843], [3.402, 10.176, 22.318], [10.33, 9.146, 18.53], [6.902, 6.298, 23.787], [6.903, 8.74, 23.844], [8.654, 1.096, 21.835], [1.609, 1.048, 19.806], [1.654, 3.809, 22.026], [5.352, 3.033, 19.08], [3.404, 3.489, 23.843], [3.404, 4.927, 22.313], [8.652, 7.594, 23.414], [5.154, 2.344, 23.417], [3.405, 1.047, 23.787], [8.604, 6.644, 19.689], [1.649, 1.089, 21.837], [5.095, 5.292, 17.874], [8.241, 2.774, 18.923], [6.903, 10.182, 22.319], [9.812, 2.322, 14.213], [8.818, 8.257, 14.981], [5.724, 7.87, 17.666], [8.653, 2.343, 23.421], [8.76, 7.908, 17.827], [6.747, 2.916, 16.391], [6.907, 1.049, 23.795], [3.385, 0.038, 20.245], [5.511, 3.411, 14.392], [1.79, 6.721, 19.68], [5.525, 0.308, 17.919], [1.785, 6.836, 16.557], [5.225, 6.827, 19.647], [6.904, 5.407, 15.867], [3.339, 0.136, 16.111], [0.565, 2.859, 12.824], [5.501, 1.113, 15.847], [6.143, 7.824, 14.842], [2.545, 1.057, 12.689], [1.166, 9.15, 15.414], [8.708, 5.221, 18.03], [8.287, 5.18, 11.999], [6.191, 2.666, 12.346], [7.922, 1.682, 13.335], [3.671, 2.88, 16.191], [8.705, 1.176, 19.852], [8.956, 6.396, 16.145], [10.408, 8.883, 14.132], [7.1, 7.997, 19.826], [9.948, 5.755, 11.489]]}, "structure_after_r2SCAN": {"cell_angstrom": [10.5, 10.5, 29.0], "elements": "O O O O O O Si Si O Si Si O Si Si O O O Si O O O O O Si O Si O O O O O O Si O O Si Si Si O Si O O O O Si O O O Si O O Si Si Si O Si O O O Si O Si O O O Si O O O Si O O O Hf O Hf O O Hf O O O O O Hf Hf O O O O O O Hf O Hf O O O O Hf O O O O O O Hf Hf Hf Hf O O Hf O O O Hf Hf O O O Hf O O O Hf Hf Hf O Hf O O O Hf Hf O O Hf O O O O O Hf O Ga Yb O O O Yb O O O O Ga Yb O O Ga Yb Ga O O", "tags": "01001011010111000000111110000110010111011001010100001110001000111111111121122112221212221211211211112221111212112222212221212222212112111211211111111111111111111111", "positions_angstrom": [[6.141, 8.973, 7.45], [1.531, 7.706, 17.886], [9.391, 1.949, 9.209], [10.166, 5.298, 6.403], [4.281, 9.733, 11.613], [6.963, 2.756, 8.562], [8.327, 3.223, 9.351], [8.535, 0.159, 12.813], [1.742, 6.793, 5.631], [4.829, 8.759, 10.491], [8.683, 5.002, 7.01], [8.751, 0.365, 11.252], [10.34, 7.289, 11.219], [2.963, 9.138, 15.35], [5.403, 3.307, 6.604], [3.148, 7.397, 7.808], [1.824, 9.548, 8.132], [3.17, 6.574, 6.404], [3.683, 3.306, 8.582], [4.172, 9.455, 9.199], [6.435, 8.718, 10.755], [7.587, 4.16, 13.369], [8.918, 7.941, 10.666], [3.985, 3.165, 10.223], [4.443, 7.163, 10.431], [0.199, 6.823, 6.154], [8.494, 9.266, 6.726], [4.538, 7.1, 5.675], [6.724, 8.22, 5.154], [4.99, 2.066, 10.816], [0.877, 7.697, 10.012], [7.877, 6.436, 6.788], [0.592, 8.653, 8.72], [2.556, 3.044, 11.009], [10.077, 9.801, 9.203], [9.035, 0.405, 9.653], [3.945, 0.019, 12.944], [7.497, 8.736, 14.713], [7.638, 0.006, 8.964], [7.437, 7.499, 11.114], [3.5, 9.246, 13.854], [3.407, 5.007, 6.655], [8.854, 4.558, 8.583], [4.0, 5.26, 15.328], [5.357, 8.448, 6.092], [9.022, 3.713, 15.267], [4.016, 9.436, 6.435], [3.121, 3.411, 13.608], [8.147, 7.855, 5.944], [7.968, 3.675, 6.324], [6.979, 1.038, 6.616], [7.304, 10.127, 7.437], [2.236, 2.562, 12.519], [5.305, 5.85, 10.016], [5.177, 0.85, 13.629], [4.506, 4.257, 7.571], [0.11, 7.644, 7.556], [5.345, 5.358, 8.484], [7.596, 6.748, 12.535], [3.329, 9.028, 7.883], [9.567, 7.525, 5.176], [6.842, 2.643, 6.952], [7.932, 3.548, 10.909], [7.555, 9.462, 13.242], [3.525, 7.724, 15.979], [7.302, 3.87, 15.014], [4.72, 4.563, 10.822], [2.578, 5.465, 17.843], [6.874, 6.196, 10.252], [4.094, 3.744, 14.84], [0.37, 8.022, 12.551], [9.926, 0.068, 13.676], [10.646, 3.242, 23.743], [2.201, 1.445, 16.711], [0.342, 9.963, 20.154], [10.644, 9.932, 22.218], [5.395, 8.814, 21.93], [10.635, 1.976, 19.854], [3.692, 3.847, 18.323], [5.394, 6.092, 21.731], [5.395, 3.562, 21.921], [7.142, 3.243, 23.74], [3.346, 1.793, 18.664], [8.894, 8.817, 21.925], [5.208, 0.922, 19.571], [7.144, 4.681, 22.211], [10.647, 6.048, 23.683], [10.642, 0.799, 23.695], [10.572, 7.434, 19.873], [1.894, 8.812, 21.926], [10.67, 4.868, 20.024], [3.493, 4.703, 20.071], [1.894, 7.34, 23.315], [0.73, 1.672, 15.511], [5.355, 6.576, 16.123], [8.895, 3.567, 21.929], [3.587, 7.468, 19.851], [1.508, 3.115, 17.747], [8.992, -0.223, 18.296], [7.244, 9.193, 18.186], [5.402, 0.841, 21.734], [8.894, 6.095, 21.728], [3.641, 8.488, 23.745], [7.08, -0.018, 20.015], [7.205, 5.04, 19.924], [0.632, 6.048, 15.564], [7.047, 3.898, 18.122], [1.894, 2.093, 23.32], [10.306, 3.525, 18.668], [5.394, 7.341, 23.318], [7.22, 9.841, 15.892], [1.36, 0.064, 17.89], [10.647, 4.679, 22.212], [3.645, 6.046, 23.687], [1.899, 6.089, 21.729], [10.643, 8.49, 23.742], [3.644, 9.926, 22.217], [10.581, 8.919, 18.431], [7.144, 6.049, 23.686], [7.145, 8.49, 23.744], [8.896, 0.847, 21.734], [1.834, 0.809, 19.715], [1.896, 3.56, 21.925], [5.581, 2.82, 18.966], [3.646, 3.24, 23.742], [3.645, 4.678, 22.212], [8.894, 7.345, 23.313], [5.396, 2.095, 23.316], [3.647, 0.798, 23.686], [8.837, 6.443, 19.605], [1.89, 0.84, 21.737], [5.306, 5.118, 17.839], [8.423, 2.577, 18.834], [7.145, 9.932, 22.219], [9.937, 2.235, 14.232], [8.997, 8.077, 14.932], [5.912, 7.708, 17.637], [8.895, 2.094, 23.32], [8.98, 7.696, 17.75], [6.926, 2.752, 16.293], [7.149, 0.8, 23.694], [3.612, -0.182, 20.155], [5.634, 3.412, 14.352], [2.014, 6.483, 19.596], [5.752, 0.109, 17.858], [2.054, 6.594, 16.46], [5.455, 6.618, 19.589], [7.061, 5.279, 15.876], [3.549, 0.009, 16.052], [0.662, 2.781, 12.852], [5.696, 0.94, 15.824], [6.308, 7.668, 14.819], [2.653, 1.004, 12.753], [1.342, 9.066, 15.385], [8.948, 5.012, 17.966], [8.392, 5.124, 11.985], [6.312, 2.589, 12.349], [8.015, 1.589, 13.415], [3.836, 2.754, 16.158], [8.891, 0.983, 19.759], [9.195, 6.173, 16.069], [10.566, 8.801, 14.111], [7.341, 7.785, 19.753], [10.05, 5.702, 11.467]]}, "run_times": ["melt and quench of 2 cells with the learned potential PET-MAD, 64 runs (164 atoms): 2,583 to 5,877 s each on 4 vCPUs (AMD EPYC, Intel Xeon).", "r²SCAN relaxation in VASP, 128 runs (164 atoms): 961 to 6,635 s each on 16 vCPUs (AMD EPYC, Intel Xeon).", "HSE06 single point in VASP, 4 runs (164 atoms): 1,147 to 1,885 s each on 16 vCPUs (AMD EPYC, Intel Xeon)."]}